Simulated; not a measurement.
{"formula": "Na2SrEuF8", "space_group": "I-4m2", "property": "Mössbauer parameters", "of": {"nucleus": "151Eu"}, "method": {"name": "r²SCAN", "program": "dft", "known_error": "In our tests its isomer shifts missed 26 measured ones by 1.3 mm/s on average, of a range of 14."}, "notes": ["The parameters are for atoms at rest. Velocities are for the γ ray of 21.54 keV. The coupling is eQVzz, for the ground level's tabulated quadrupole moment Q of +903 mb (Stone, IAEA, INDC(NDS)-0833, 2021).", "The isomer shift is against EuF₃, from the density at the nucleus by a straight line that is fitted to the measured shifts of 26 sites. It spreads the shifts of Eu(II) about half as widely again as they are measured. For Eu(III) it has held only in oxides and a fluoride. Beside Cl and Br, r²SCAN left that ion partly divalent, and its shift 4 mm/s too low. We haven't compared this nucleus's calculated couplings with measured ones.", "Spin–orbit coupling is left out, which can move the gradients at and beside Eu. In our tests it moved some heavy elements' by next to nothing, and Bi's in Bi₂Se₃ by over half.", "The gradients are those of the magnetic state, whose order, uneven filling of the orbitals or slight distortion can give a site a gradient or an asymmetry that the structure's symmetry forbids.", "The remaining notes are on the crystal's structure and ground state.", "r²SCAN puts Eu's filled 4f levels too high, which narrows the gap of a compound of divalent Eu or closes it, and its volume can be 5% too small. It also binds trivalent Eu too weakly, by about 0.6 eV for each Eu atom beyond its usual error, in our test against measurement.", "Beside the open 4f shell of trivalent Ce, Eu or Yb, the gap in r²SCAN usually opens at the 4f levels, and was 4 to 8 times too narrow in our tests on five oxides.", "r²SCAN can choose the wrong magnetic order, or give one to a crystal that really has none."], "caution": "The crystal's structure or ground state is in some doubt; see the notes after the results.", "values": {"sites": {"Eu": {"isomer_shift_mm_per_s": 8.6, "quadrupole_coupling_mm_per_s": null}}}, "structure": {"cell": {"a": 5.5, "c": 11.174}, "sites": [["Na", "2a", 0, 0, 0], ["Na", "2c", 0, 0.5, 0.25], ["Sr", "2b", 0, 0, 0.5], ["Eu", "2d", 0, 0.5, 0.75], ["F", "16j", 0.2342, 0.2613, 0.8679]], "relaxed_in": "r²SCAN", "starting_structure": "a calculated one from the Alexandria database"}, "ground_state": {"method": "r²SCAN", "program": "dft", "energy_above_hull_meV_per_atom": 16, "magnetic_order": "ferromagnetic", "kind_of_order_is_decided_in_this_method": false}, "notes_on_the_results": {"notes": ["At Eu the calculation gives a quadrupole coupling eQVzz of −10.99 mm/s, from Vzz = −8.74 along c and η = 0.18, with Vzz in 10²¹ V/m².", "No quadrupole coupling is given as a value, since the f shell isn't half full, and this calculation can't be relied on for which of its orbitals are filled.", "No hyperfine field is given, since in our tests at Eu and Gd its contact part was 3 to 8 times the whole measured field.", "The remaining notes are on the crystal's structure and ground state.", "Its Eu has a moment of about 6 μB, which marks it as trivalent, or nearly so. The real trivalent ion has no moment in its ground state, since its orbital moment, which is left out here, cancels its spin. r²SCAN also puts its one empty majority-spin 4f level at or just above the Fermi level, which closes any real gap or makes it far too narrow.", "The magnetic order is undecided, since the lowest states are too close to rank with confidence.", "A distortion to a lower symmetry shifts atoms by up to 0.03 Å, which is averaged out in the structure that is given."]}, "run_times": {"this_property": ["r²SCAN single point with electric field gradients, 2 runs (12 atoms, spin-polarised): 82 s (600 k-points) and 2.0 min (1,024 k-points) on 16 vCPUs (Intel Xeon)."]}}